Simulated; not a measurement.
{"formula": "CaZn4", "space_group": "I4/mmm", "property": "orbital make-up of the electronic states", "method": {"name": "r²SCAN, with Löwdin's projections of the states", "program": "our DFT code", "known_error": "In our tests on 61 crystals, our DFT code and VASP agreed within 0.05 eV on a centre and 1 point on a share nine times in ten, but another choice of orbitals often changes a share by 10 to 60% of itself, and typically moves a centre by 0.1 eV, or by 0.3 for an early metal's d and 0.7 for a metal's p."}, "notes": ["Our DFT code projects the states on free atoms' orbitals, made orthogonal by Löwdin's method, and our own script averages over energy, so counts and shares are approximate.", "A shell's centre is the mean energy of the middle 80% of its filled states, over all its element's atoms, and its marks are the means around their 10% and 90% points. Its count includes its share of the bonds, so a formally empty shell has one too.", "In our tests against measurement (in arXiv:1505.05245 and arXiv:2007.11150), r²SCAN put the d states of Zn and Cd 1.6 to 3.2 eV too high.", "Energies are from the Fermi level, and states are counted down to −17 eV. A shell may have gaps between its marks, so its centre is a mean and needn't be a level. Weight in a distant band can pull a mark far out, and the centre too.", "Densities of states are of both spins, and are converged to about 5%, except beside narrow peaks and in dips. Those at the Fermi level are averaged over about 0.1 eV, so beside a steep edge they take in its tail.", "The empty d shell of Ca is projected on for the shares, and not for the counts.", "The d shell of Ca is wide enough to take in part of the neighbours' states, so its weight at the Fermi level can be too high."], "caution": "Some of these results are doubtful; see the notes after them.", "values": {"filled_shells": {"Zn 3d": {"electrons_per_atom": 10.0, "centre_eV": -7.65, "lower_mark_eV": -8.2, "upper_mark_eV": -7.2}}, "states_at_the_fermi_level_per_eV_per_atom": 0.29, "mean_states_per_eV_per_atom_in_ranges_from_the_fermi_level": {"−1.5 to 0 eV": 0.33, "−0.3 to 0 eV": 0.3, "0 to 0.3 eV": 0.29, "0 to 1.5 eV": 0.32}, "shares_at_the_fermi_level_percent": {"Ca 3d": 31, "Zn 3d": 2, "the rest": 68}, "states_at_the_fermi_level_per_eV_per_atom_of_its_element": {"Ca 3d": 0.44, "Zn 3d": 0.006}}, "structure": {"cell": {"a": 6.14, "c": 4.693}, "sites": [["Ca", "2a", 0, 0, 0], ["Zn", "8j", 0.1983, 0.5, 0]], "relaxed_in": "r²SCAN", "starting_structure": "a calculated one from the Alexandria database"}, "ground_state": {"method": "r²SCAN", "program": "our DFT code", "energy_above_hull_meV_per_atom": 85, "magnetic_order": "none"}, "notes_on_the_results": {"notes": ["Within 1.5 eV of the Fermi level the density of states, per eV and atom and averaged over about 0.1 eV, is highest (0.51) at +1.40 eV. Within 1.5 eV of the Fermi level it is lowest (0.26) at +0.70 eV.", "The rest of the states lies in shells that aren't named, such as most elements' outer s, or in no orbital, as between the atoms. At the Fermi level it is so large that the named shells are a poor description. Most metals' empty p shells aren't projected on, so their neighbours' counts and shares take in part of that weight.", "The remaining notes are on the crystal's structure and ground state.", "Another structure of this formula, one from Alexandria in space group I4/mmm too but with its atoms arranged differently, lies 59 meV per atom below the crystal."]}, "run_times": {"this_property": ["Our DFT code, r²SCAN single point with density of states, 2 runs (5 atoms, 10×10×10 k-mesh, 18×18×18 k-mesh for the density of states): 10 to 13 s each on 16 vCPUs (Intel Xeon).", "Of these, the runs added for the analysis of the shells (methods run: r²SCAN) used 2.7 vCPU-minutes.", "Of these, the runs added for the analysis of the Fermi level (methods run: r²SCAN) used 3.5 vCPU-minutes.", "A calculation may also rest on runs that weren't added for it."]}}